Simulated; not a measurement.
{"formula": "Y3RuAu2", "space_group": "P4/mmm", "property": "optical response and colour of a metal", "method": {"name": "r²SCAN", "program": "dft", "known_error": "In our tests on 21 metals, its reflectance near 633 nm missed the measured one by 4 percentage points in the median, but by 19 to 28 in copper, TiN and AuAl₂, and in an earlier test by 38 in VN."}, "notes": ["The spectrum is that of independent particles, without local fields or spin–orbit coupling. The free electrons' damping isn't calculated, but taken as 0.1 eV. The transitions between bands are smeared by 0.1 eV, and their lifetimes, which would smooth peaks and dips, are left out.", "A reflectance is a flat surface's at normal incidence, and the colour is that of its mirror reflection in daylight. They and ε are means over polarisations. The film is free-standing and has that mean ε, and the sunlight is AM1.5G. The sphere is far smaller than the wavelength, and a value for a range is a mean over photon energy. The dip is the lowest clear local minimum from 390 to 750 nm, and its place is only rough.", "r²SCAN puts the filled d bands of Au too high, so any transitions from them begin too low, in a true metal by some tenths of an eV.", "The lowest plasmon is taken as the first energy at which ε₁ rises through zero with an ε₂ under 2, or under 5 if that zero is sharp. The strongest peak of energy loss can lie far higher. Over 8 eV ε₁ often grazes zero, so the plasmon can be many eV wide, and another zero could have counted. Its energy hasn't been tested against measurement."], "values": {"unscreened_plasma_energy_of_free_electrons_eV": 4.95, "least_unscreened_plasma_energy_over_polarisations_eV": 4.87, "polarisation_of_plasmon_and_onset": "none, as they are those of the mean ε", "lowest_plasmon_eV": 11.54, "interband_onset_eV": null, "reflectance_percent": {"450 nm": 38, "550 nm": 53, "633 nm": 50, "650 nm": 51}, "permittivity_at_633_nm": {"ε1": -1.9, "ε2": 12}, "dip_in_reflectance": {"wavelength_nm": 410, "reflectance_percent": 31}, "interband_ε2": {"0.5 eV": 47, "0.75 eV": 36, "1 eV": 29, "1.25 eV": 19, "1.5 eV": 15, "2 eV": 12, "3 eV": 6.9, "5 eV": 9.0}, "plasmonic_quality_−ε1/ε2_at_633_nm": 0.15, "colour_CIELAB": {"L*": 77, "a*": -6, "b*": 15, "C*": 16}, "sunlight_absorbed_by_an_opaque_piece_percent": 41, "daylight_through_a_10_nm_film_percent": 35, "width_of_hyperbolic_range_eV": 0.0, "absorption_of_a_small_sphere_in_water_um2_per_um3": {"400 to 700 nm": 25, "700 to 1350 nm": 7.0}, "mean_interband_ε2_from_800_to_2500_nm": 28}, "structure": {"cell": {"a": 3.492, "c": 10.752}, "sites": [["Y", "1a", 0, 0, 0], ["Y", "2g", 0, 0, 0.3466], ["Ru", "1d", 0.5, 0.5, 0.5], ["Au", "2h", 0.5, 0.5, 0.1722]], "relaxed_in": "r²SCAN", "starting_structure": "a calculated one from the Alexandria database"}, "ground_state": {"method": "r²SCAN", "program": "dft", "energy_above_hull_meV_per_atom": 19, "magnetic_order": "none"}, "notes_on_the_results": {"notes": ["The free electrons' plasma energy is 4.95 eV (4.9 across c and 5.1 along c). The mean ε₁ first rises through zero at 2.79 eV, but with an ε₂ of 6.8 that is too damped to count as a plasmon. The lowest zero that is sharp, or has little loss, is the plasmon at 11.54 eV.", "Up to 8 eV, the mean ε₂ of the transitions between bands has a local peak of 11 at 3.6 eV. It is already over 1 at 0.3 eV, the lowest energy that is looked at, so no onset is given. A clear window, in which it stays under 1 just above the plasmon, is looked for only where the plasmon lies under 5 eV.", "At 633 nm, by axis, ε is 0.12 + 13i across c and −5.9 + 11i along c. Depending on the polarisation, it reflects 46% across c and 57% along c, a contrast of 11 points.", "Between 0.5 and 5 eV, a small sphere of it in water absorbs with its most prominent peak at 2.76 eV, where its cross-section for each volume is 35 μm² per μm³ and ε is −0.53 + 5.3i for the polarisation that absorbs most. By 5 eV that cross-section has risen further, to 49. The sphere's plasmon needs ε₁ near −3.5 and a small ε₂.", "From 4.11 eV to 4.31 eV, ε₁ is negative for one polarisation and positive for another, and that is the widest of several such stretches. But to count as hyperbolic it has to be larger in size than ε₂ in both, and no such range is 0.05 eV wide. Within that stretch it comes nearest at 4.19 eV, where ε is 0.56 + 9.1i across c and −0.62 + 9.7i along c."]}, "run_times": {"this_property": ["r²SCAN single point with independent-particle optics (6 atoms, 486 k-points, 103 bands, k·p interpolation between the k-points): 73 s on 4 vCPUs (AMD EPYC)."]}}